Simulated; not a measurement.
{"formula": "Ca2AgSn", "space_group": "P4/mmm", "property": "relaxed structure and formation energy", "method": {"name": "r²SCAN", "program": "dft", "known_error": "On alloys and other crystals with few anions or none in our tests, it missed measured formation enthalpies by 0.05 eV per atom and volumes by 1.5% on average. Its competing phases and elements may have used any of our builds. Put on one zero, their energies agreed within 0.13 meV per atom in nine of ten, but about one magnetic run in fifty ended in another state."}, "notes": ["A learned potential took the relaxation's first steps, and DFT finished it. No distortion of lower symmetry was looked for, except any that an order of spins or orbitals brings, so the crystal may be unstable against one.", "The values with spin–orbit coupling rest on a further run, with no atom moved. All the others leave it out.", "The hull is built from a list of measured and predicted phases of these elements, in the same method. Most of those were relaxed by a learned potential and then loosely by DFT, which in a few left the potential's cell as it was.", "In our tests the cohesive energies of 22 transition metals missed by 0.4 eV per atom on average, and a compound carries its elements' errors in proportion.", "The states at the Fermi level are averaged over about 0.1 eV.", "The formation energy is relative to fcc Ca, fcc Ag and grey Sn.", "r²SCAN puts grey tin, the reference for Sn, about 0.1 eV per atom too far below white tin, the metal (against the real difference in Mehl et al., arXiv:2010.07168). So a metal's formation energy can be about 0.1 eV too high for each Sn atom, as our fit to measured intermetallics also finds, with a wide scatter. That changes its energy above the hull only where elemental Sn is a competing phase."], "structure": {"cell": {"a": 5.411, "c": 3.63}, "sites": [["Ca", "2e", 0, 0.5, 0.5], ["Ag", "1a", 0, 0, 0], ["Sn", "1c", 0.5, 0.5, 0]], "relaxed_in": "r²SCAN", "before_relaxation": {"source": "a calculated one from the Alexandria database", "space_group": "P4/mmm", "cell": {"a": 5.42, "c": 3.674}, "sites": [["Ca", "2e", 0, 0.5, 0.5], ["Ag", "1a", 0, 0, 0], ["Sn", "1c", 0.5, 0.5, 0]]}}, "values": {"formation_energy_eV_per_atom": -0.537, "energy_above_hull_meV_per_atom": 58, "cohesive_energy_eV_per_atom": 3.11, "band_gap_eV": 0.0, "states_at_fermi_level_per_eV_per_atom": 0.39, "unenhanced_sommerfeld_coefficient_mJ_per_K2_per_mol_of_atoms": 0.91, "density_g_per_cm3": 4.79, "volume_Å3_per_atom": 26.57, "magnetic_order": "none", "formation_energy_with_spin_orbit_eV_per_atom": -0.538, "band_gap_with_spin_orbit_eV": 0.0, "states_at_fermi_level_with_spin_orbit_per_eV_per_atom": 0.38, "dimensions_of_bonding": 3, "is_polar": false, "nearest_neighbours_Å": {"Ca–Ag": 3.26, "Ca–Sn": 3.26}, "neighbours": {"Ca": "4 Ag at 3.26 Å, 4 Sn at 3.26 Å and 6 Ca (2 at 3.63 and 4 at 3.83 Å)", "Ag": "8 Ca at 3.26 Å and 2 Ag at 3.63 Å", "Sn": "8 Ca at 3.26 Å and 2 Sn at 3.63 Å"}, "shortest_distances_of_other_pairs_Å": {"Ag–Sn": 3.83}, "lowest_mixture_of_other_formulas": [{"formula": "Ca2Sn", "space_group": "Pnma", "share_of_atoms": 0.583, "formation_energy_eV_per_atom": -0.766, "structure_is_from": "the Materials Project"}, {"formula": "Ca2Ag7", "space_group": "Cmcm", "share_of_atoms": 0.25, "formation_energy_eV_per_atom": -0.218, "structure_is_from": "the Materials Project"}, {"formula": "CaAgSn", "space_group": "P-6m2", "share_of_atoms": 0.167, "formation_energy_eV_per_atom": -0.564, "structure_is_by_analogy": true}], "energy_above_that_mixture_meV_per_atom": 58}, "notes_on_the_results": {"notes": ["Another structure of this formula, one from the Materials Project in space group Fm-3m, lies 33 meV per atom below the crystal. That structure has a formation energy of −0.570 eV per atom and 26.5 Å³ per atom, and is listed with 4 atoms in its primitive cell. On its own mesh of k-points, that structure's gap is zero in r²SCAN.", "No lower state came from starting with parallel or opposed spins."]}, "run_times": {"relaxation_and_ground_state": ["The learned potential PET-MAD, first guess at the structure, which DFT may not use (4 atoms): 13 s on 4 vCPUs (Intel Xeon).", "r²SCAN single point, 10 runs: from 4 s (4 atoms, 300 k-points, light settings) to 16 s (8 atoms, 160 k-points, spin-polarised, light settings) on 4 vCPUs (AMD EPYC), summing to 81 s.", "r²SCAN relaxation (4 atoms, 350 k-points, 4 steps): 8 s on 4 vCPUs (AMD EPYC).", "r²SCAN relaxation (4 atoms, 1,944 k-points, 5 steps): 10 s on 16 vCPUs (AMD EPYC).", "r²SCAN single point with band energies (4 atoms, 400 k-points, bands at 213 k-points): 7 s on 4 vCPUs (AMD EPYC).", "r²SCAN single point with density of states (4 atoms, 1,458 k-points): 13 s on 4 vCPUs (AMD EPYC).", "r²SCAN+SOC single point with density of states (4 atoms, 1,458 k-points): 20 s on 16 vCPUs (Intel Xeon).", "Together these used 16 vCPU-minutes."]}}